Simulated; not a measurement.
{"formula": "LaMgPt4Al2", "space_group": "R-3m", "property": "orbital make-up of the electronic states", "method": {"name": "r²SCAN, with Löwdin's projections of the states", "program": "our DFT code", "known_error": "In our tests on 61 crystals, our DFT code and VASP agreed within 0.05 eV on a centre and 1 point on a share nine times in ten, but another choice of orbitals often changes a share by 10 to 60% of itself, and typically moves a centre by 0.1 eV, or by 0.3 for an early metal's d and 0.7 for a metal's p."}, "notes": ["Our DFT code projects the states on free atoms' orbitals, made orthogonal by Löwdin's method, and our own script averages over energy, so counts and shares are approximate.", "A shell's centre is the mean energy of the middle 80% of its filled states, over all its element's atoms, and its marks are the means around their 10% and 90% points. Its count includes its share of the bonds, so a formally empty shell has one too.", "Energies are from the Fermi level, and states are counted down to −12 eV, or −17 for La 5d and Al 3p. A shell may have gaps between its marks, so its centre is a mean and needn't be a level. Weight in a distant band can pull a mark far out, and the centre too.", "Densities of states are of both spins, and are converged to about 5%, except beside narrow peaks and in dips. Those at the Fermi level are averaged over about 0.1 eV, so beside a steep edge they take in its tail.", "The rest of the states lies in shells that aren't named, such as most elements' outer s, or in no orbital, as between the atoms. Most metals' empty p shells aren't projected on, so their neighbours' counts and shares take in part of that weight.", "The d shell of La is wide enough to take in part of the neighbours' states, so its weight in the filled states and at the Fermi level can be too high.", "The f shell of La is empty in the free atom, so its count is mixed in from other states, and its weight in the filled states and at the Fermi level depends much on the projection.", "These states are calculated without spin–orbit coupling, which would split Pt 5d."], "structure": {"cell": {"a": 4.29, "c": 26.902}, "sites": [["La", "3a", 0, 0, 0], ["Mg", "3b", 0, 0, 0.5], ["Pt", "6c", 0, 0, 0.1331], ["Pt", "6c", 0, 0, 0.4046], ["Al", "6c", 0, 0, 0.2354]], "relaxed_in": "r²SCAN", "starting_structure": "a calculated one from the Alexandria database"}, "values": {"filled_shells": {"La 5d": {"electrons_per_atom": 2.0, "centre_eV": -2.33, "lower_mark_eV": -5.6, "upper_mark_eV": -0.3}, "La 4f": {"electrons_per_atom": 0.2, "centre_eV": -1.89, "lower_mark_eV": -4.4, "upper_mark_eV": -0.2}, "Pt 5d": {"electrons_per_atom": 9.1, "centre_eV": -3.62, "lower_mark_eV": -5.5, "upper_mark_eV": -2.0}, "Al 3p": {"electrons_per_atom": 2.3, "centre_eV": -3.94, "lower_mark_eV": -7.2, "upper_mark_eV": -0.6}}, "states_at_the_fermi_level_per_eV_per_atom": 0.38, "mean_states_per_eV_per_atom_in_ranges_from_the_fermi_level": {"−1.5 to 0 eV": 0.4, "−0.3 to 0 eV": 0.35, "0 to 0.3 eV": 0.34, "0 to 1.5 eV": 0.37}, "shares_at_the_fermi_level_percent": {"Al 3p": 27, "Pt 5d": 22, "La 5d": 19, "La 4f": 3, "the rest": 30}, "states_at_the_fermi_level_per_eV_per_atom_of_its_element": {"La 5d": 0.56, "La 4f": 0.082, "Pt 5d": 0.17, "Al 3p": 0.4}}, "ground_state": {"method": "r²SCAN", "program": "our DFT code", "energy_above_hull_meV_per_atom": 34, "magnetic_order": "none"}, "notes_on_the_results": {"notes": ["Within 1.5 eV of the Fermi level the density of states, per eV and atom and averaged over about 0.1 eV, is highest (0.59) at the lower end of that range. Within 1.5 eV of the Fermi level it is lowest (0.22) at +0.70 eV."]}, "run_times": {"this_property": ["Our DFT code, r²SCAN single point with density of states (8 atoms, 10×10×10 k-mesh, 18×18×18 k-mesh for the density of states): 30 s on 16 vCPUs (AMD EPYC)."]}}